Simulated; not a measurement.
{"material": "monolayer BiOI on ZrTe₂", "family": "contacts to monolayer semiconductors", "design": {"channel": "BiOI", "contact": "ZrTe2", "face": null}, "system": "monolayer BiOI on ZrTe₂", "channel": "BiOI", "contact": "ZrTe₂", "contact_structure": "1T", "contact_face": "(0001)", "method": "One unstrained sheet on a slab of the contact, relaxed in r²SCAN+rVV10 by our DFT code, with 0.1 eV of Gaussian smearing, from a structure that the learned potential PET-MAD had chosen and relaxed. The Fermi level and the electrostatic potential are from r²SCAN+rVV10 single points in our DFT code. The work of separation is from r²SCAN+rVV10 single points on the whole and its two parts, in our DFT code. The free sheet's HSE06 band edges, from our DFT code, with spin–orbit shifts from HSE06 runs with and without the coupling in our DFT code, are placed by the electrostatic potential at the sheet's innermost atoms. The values are the cells' weighted mean. The check against measurements used spin–orbit shifts from r²SCAN+rVV10 in VASP, and wasn't repeated with the shifts that are used here.", "check_against_measurements": {"summary": "Against published spectra of 18 monolayers on clean conductors (such as those of Bruix et al.), hole barriers were 0.20 eV off (root mean square, and 0.64 at worst), and the change from one channel to another 0.13 eV off, while three monolayer transistors' electron barriers (Xing et al. and Liu et al.) were 0.16 to 0.63 eV under the calculated ones. The change from one contact to another is much less sure: in those spectra it was 0.23 eV off, no better than predicting no change (0.20), and in devices, mostly of thicker flakes that were calculated as one sheet, it was 0.34 eV off against 0.42, a gain that rests on one laboratory's series, with only 5 of 14 large calculated changes measured at half their size or more. One more measured contact gave no result, as its relaxation didn't settle. A later comparison, with one spectrum each of MoSSe, WSSe, PtTe₂, phosphorene, arsenene and PbI₂ (such as that of Sakano et al.), was worse: their hole barriers were 0.38 eV off (0.73 for phosphorene), and a change of channel 0.41 eV, against 0.73 for predicting none. Beyond those, only the dichalcogenides of Mo and W, PtSe₂, InSe and GaSe were compared. The other properties, the metallic compounds and most of the other contacts weren't.", "properties": {"electron barrier": {"bar": "missed, with an error of 0.23 eV in a change of contact in spectra, against 0.20 for predicting no change, though it met the bar in devices and, over all the spectra, for a change of channel", "least_change_taken_as_resolved": "0.45 eV"}, "hole barrier": {"bar": "missed, with an error of 0.23 eV in a change of contact in spectra, against 0.20 for predicting no change, though it met the bar in devices and, over all the spectra, for a change of channel", "least_change_taken_as_resolved": "0.45 eV"}}, "failed": {"a barrier's change between two contacts, against spectra": "an error in a change of 0.23 eV, against a bar of 0.40 and 0.20 for predicting no change, though it beat that against devices"}}, "limits": "This is an ideal, clean and static contact to an undoped sheet, unlike a metal that is evaporated straight onto one. The free sheet's edges are moved rigidly, which leaves out the contact's screening of the gap and the mixing of their states. Barriers read from transistors can be far lower. Only pure Fe, Co and Ni have spin, and no charge density wave is looked for, though a contact's free top layer can relax into one. The sheet can shift one thin slab's work function by up to about 0.3 eV.", "definitions": "The electron barrier is the sheet's conduction edge less the Fermi level, and the hole barrier the Fermi level less its valence edge. The spacing is between the two facing planes of atoms. The work of separation parts the two without letting either relax.", "free_sheet": {"structure": "matlockite type", "lattice_A": [3.984, 3.984], "ionisation_energy_eV": 6.767, "electron_affinity_eV": 4.824}, "values": {"electron_barrier_eV": 0.094, "hole_barrier_eV": 1.849, "work_function_of_slab_underside_eV": 5.04, "vacuum_level_change_on_adding_sheet_eV": -0.093, "rigid_work_of_separation_J_per_m2": 0.217, "spacing_between_outer_planes_A": 3.682}, "cells": [{"contact_thickness": "2 layers", "contact_strains": [0.0087, -0.0017], "area_A2": 111.13, "weight": 1, "values": {"electron_barrier_eV": 0.094, "hole_barrier_eV": 1.849, "work_function_of_slab_underside_eV": 5.04, "vacuum_level_change_on_adding_sheet_eV": -0.093, "rigid_work_of_separation_J_per_m2": 0.217, "spacing_between_outer_planes_A": 3.682}, "largest_force_eV_per_A": 0.01, "structure_from_learned_potential": {"cell_A": [[3.984, 0.0, 0.0], [0.0, 27.891, 0.0], [0.0, 0.0, 34.301]], "symbols": ["Bi", "I", "Bi", "O", "O", "I", "Bi", "I", "Bi", "O", "O", "I", "Bi", "I", "Bi", "O", "O", "I", "Bi", "I", "Bi", "O", "O", "I", "Bi", "I", "Bi", "O", "O", "I", "Bi", "I", "Bi", "O", "O", "I", "Bi", "I", "Bi", "O", "O", "I", "Te", "Te", "Te", "Te", "Te", "Te", "Te", "Te", "Zr", "Zr", "Zr", "Zr", "Zr", "Zr", "Zr", "Zr", "Te", "Te", "Te", "Te", "Te", "Te", "Te", "Te", "Te", "Te", "Te", "Te", "Te", "Te", "Te", "Te", "Zr", "Zr", "Zr", "Zr", "Zr", "Zr", "Zr", "Zr", "Te", "Te", "Te", "Te", "Te", "Te", "Te", "Te"], "positions_A": [[3.971, 27.362, 25.43], [5.959, 29.359, 27.3], [5.958, 29.362, 22.99], [3.97, 29.362, 24.208], [5.961, 27.364, 24.205], [3.967, 27.352, 21.14], [3.971, 31.357, 25.436], [5.959, 33.351, 27.301], [5.958, 33.348, 22.991], [3.971, 33.349, 24.21], [5.962, 31.356, 24.206], [3.976, 31.362, 21.094], [3.972, 35.354, 25.432], [5.959, 37.341, 27.297], [5.959, 37.344, 22.987], [3.971, 37.349, 24.209], [5.962, 35.351, 24.206], [3.969, 35.367, 21.143], [3.972, 39.346, 25.426], [5.959, 41.325, 27.299], [5.958, 41.322, 22.965], [3.971, 41.325, 24.187], [5.962, 39.344, 24.198], [3.977, 39.342, 21.077], [3.972, 43.316, 25.418], [5.959, 45.302, 27.289], [5.959, 45.302, 22.97], [3.971, 45.302, 24.198], [5.962, 43.312, 24.193], [3.973, 43.339, 21.095], [3.972, 47.294, 25.417], [5.959, 49.279, 27.298], [5.958, 49.282, 22.963], [3.971, 49.28, 24.185], [5.962, 47.296, 24.192], [3.974, 47.274, 21.093], [3.971, 51.262, 25.425], [5.959, 53.261, 27.295], [5.958, 53.257, 22.985], [3.97, 53.255, 24.208], [5.962, 51.262, 24.197], [3.975, 51.273, 21.078], [2.012, 24.47, 17.452], [0.019, 20.976, 17.492], [2.011, 17.455, 17.543], [0.018, 13.925, 17.483], [2.01, 10.439, 17.444], [0.02, 6.956, 17.351], [2.011, 3.506, 17.354], [0.022, 0.056, 17.359], [0.017, 23.263, 15.712], [2.009, 19.765, 15.764], [0.017, 16.279, 15.782], [2.009, 12.784, 15.716], [0.016, 9.307, 15.659], [2.01, 5.814, 15.594], [0.017, 2.344, 15.59], [2.01, 26.74, 15.64], [2.011, 22.071, 13.964], [0.018, 18.595, 13.999], [2.01, 15.138, 13.993], [0.017, 11.65, 13.925], [2.01, 8.169, 13.873], [0.018, 4.659, 13.822], [2.011, 1.155, 13.844], [0.019, 25.549, 13.894], [1.992, 24.405, 10.524], [0.0, 20.918, 10.524], [1.992, 17.432, 10.524], [0.0, 13.946, 10.524], [1.992, 10.459, 10.524], [0.0, 6.973, 10.524], [1.992, 3.486, 10.524], [0.0, 0.0, 10.524], [0.0, 23.243, 8.764], [1.992, 19.756, 8.764], [0.0, 16.27, 8.764], [1.992, 12.784, 8.764], [0.0, 9.297, 8.764], [1.992, 5.811, 8.764], [0.0, 2.324, 8.764], [1.992, 26.729, 8.764], [1.992, 22.08, 7.0], [0.0, 18.594, 7.0], [1.992, 15.108, 7.0], [0.0, 11.621, 7.0], [1.992, 8.135, 7.0], [0.0, 4.648, 7.0], [1.992, 1.162, 7.0], [0.0, 25.567, 7.0]]}, "structure_after_dft": {"cell_A": [[3.984, 0.0, 0.0], [0.0, 27.891, 0.0], [0.0, 0.0, 34.301]], "symbols": ["Bi", "I", "Bi", "O", "O", "I", "Bi", "I", "Bi", "O", "O", "I", "Bi", "I", "Bi", "O", "O", "I", "Bi", "I", "Bi", "O", "O", "I", "Bi", "I", "Bi", "O", "O", "I", "Bi", "I", "Bi", "O", "O", "I", "Bi", "I", "Bi", "O", "O", "I", "Te", "Te", "Te", "Te", "Te", "Te", "Te", "Te", "Zr", "Zr", "Zr", "Zr", "Zr", "Zr", "Zr", "Zr", "Te", "Te", "Te", "Te", "Te", "Te", "Te", "Te", "Te", "Te", "Te", "Te", "Te", "Te", "Te", "Te", "Zr", "Zr", "Zr", "Zr", "Zr", "Zr", "Zr", "Zr", "Te", "Te", "Te", "Te", "Te", "Te", "Te", "Te"], "positions_A": [[3.963, 27.363, 25.374], [5.955, 29.364, 27.227], [5.956, 29.364, 22.938], [3.963, 29.364, 24.154], [5.955, 27.366, 24.155], [3.962, 27.345, 21.112], [3.964, 31.355, 25.379], [5.956, 33.349, 27.224], [5.956, 33.345, 22.936], [3.964, 33.346, 24.153], [5.956, 31.354, 24.153], [3.965, 31.354, 21.058], [3.964, 35.348, 25.371], [5.956, 37.334, 27.225], [5.956, 37.344, 22.933], [3.964, 37.343, 24.154], [5.956, 35.345, 24.152], [3.964, 35.362, 21.112], [3.963, 39.336, 25.375], [5.955, 41.317, 27.231], [5.956, 41.321, 22.927], [3.963, 41.319, 24.147], [5.956, 39.336, 24.152], [3.964, 39.34, 21.053], [3.963, 43.312, 25.373], [5.954, 45.3, 27.23], [5.956, 45.302, 22.931], [3.962, 45.302, 24.159], [5.955, 43.307, 24.154], [3.961, 43.332, 21.084], [3.963, 47.29, 25.375], [5.955, 49.284, 27.234], [5.955, 49.283, 22.93], [3.962, 49.282, 24.149], [5.955, 47.295, 24.155], [3.962, 47.271, 21.078], [3.963, 51.266, 25.378], [5.955, 53.268, 27.229], [5.956, 53.259, 22.938], [3.963, 53.26, 24.16], [5.955, 51.265, 24.156], [3.963, 51.264, 21.063], [1.997, 24.487, 17.415], [0.007, 20.994, 17.46], [1.999, 17.463, 17.515], [0.007, 13.927, 17.45], [1.996, 10.434, 17.409], [0.002, 6.954, 17.307], [1.994, 3.514, 17.315], [0.004, 0.067, 17.316], [0.006, 23.279, 15.661], [1.999, 19.776, 15.727], [0.008, 16.28, 15.738], [1.999, 12.78, 15.675], [0.004, 9.304, 15.608], [1.994, 5.82, 15.535], [0.003, 2.355, 15.537], [1.996, 26.758, 15.583], [1.998, 22.073, 13.924], [0.007, 18.598, 13.967], [1.999, 15.136, 13.956], [0.006, 11.65, 13.886], [1.996, 8.169, 13.823], [0.003, 4.66, 13.772], [1.995, 1.163, 13.794], [0.004, 25.554, 13.846], [1.992, 24.405, 10.651], [0.0, 20.918, 10.651], [1.992, 17.432, 10.651], [0.0, 13.946, 10.651], [1.992, 10.459, 10.651], [0.0, 6.973, 10.651], [1.992, 3.486, 10.651], [0.0, 0.0, 10.651], [0.0, 23.243, 8.89], [1.992, 19.756, 8.89], [0.0, 16.27, 8.89], [1.992, 12.784, 8.89], [0.0, 9.297, 8.89], [1.992, 5.811, 8.89], [0.0, 2.324, 8.89], [1.992, 26.729, 8.89], [1.992, 22.08, 7.122], [0.0, 18.594, 7.122], [1.992, 15.108, 7.122], [0.0, 11.621, 7.122], [1.992, 8.135, 7.122], [0.0, 4.648, 7.122], [1.992, 1.162, 7.122], [0.0, 25.567, 7.122]]}}], "notes_on_the_results": {"notes": ["the contact's top layer has distorted, by up to 0.12 Å, as in a charge density wave that fits this cell or by the sheet's pull, while the slab's bottom was held flat, so the barriers and the step in the vacuum level include any change that this makes in the contact"]}, "run_times": ["starting structure from the learned potential PET-MAD (90 atoms): 34 s on 16 vCPUs (AMD EPYC).", "r²SCAN+rVV10 relaxation in our DFT code (90 atoms): 2,470 s on 16 vCPUs (AMD EPYC).", "r²SCAN+rVV10 single point in our DFT code (90 atoms): 265 s on 60 vCPUs (Intel Xeon).", "r²SCAN+rVV10 single points on the whole and its two parts in our DFT code (90 atoms): 677 s on 16 vCPUs (AMD EPYC).", "HSE06 run on the free sheet of BiOI for its spin–orbit shifts, without the coupling, started from r²SCAN, in our DFT code (6 atoms): 30 s on 16 vCPUs (Intel Xeon).", "HSE06 run on the free sheet of BiOI for its spin–orbit shifts, with the coupling, started from r²SCAN, in our DFT code (6 atoms): 369 s on 16 vCPUs (Intel Xeon)."]}